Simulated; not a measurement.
{"formula": "SrCaRh2Zn", "space_group": "Imm2", "property": "orbital make-up of the electronic states", "method": {"name": "r²SCAN, with Löwdin's projections of the states", "program": "our DFT code", "known_error": "In our tests on 61 crystals, our DFT code and VASP agreed within 0.05 eV on a centre and 1 point on a share nine times in ten, but another choice of orbitals often changes a share by 10 to 60% of itself, and typically moves a centre by 0.1 eV, or by 0.3 for an early metal's d and 0.7 for a metal's p."}, "notes": ["Our DFT code projects the states on free atoms' orbitals, made orthogonal by Löwdin's method, and our own script averages over energy, so counts and shares are approximate.", "A shell's centre is the mean energy of the middle 80% of its filled states, over all its element's atoms, and its marks are the means around their 10% and 90% points. Its count includes its share of the bonds, so a formally empty shell has one too.", "In our tests against measurement (in arXiv:1505.05245 and arXiv:2007.11150), r²SCAN put the d states of Zn and Cd 1.6 to 3.2 eV too high.", "Energies are from the Fermi level, and states are counted down to −12 eV, or −17 for Zn 3d. A shell may have gaps between its marks, so its centre is a mean and needn't be a level. Weight in a distant band can pull a mark far out, and the centre too.", "Densities of states are of both spins, and are converged to about 5%, except beside narrow peaks and in dips. Those at the Fermi level are averaged over about 0.1 eV, so beside a steep edge they take in its tail.", "The rest of the states lies in shells that aren't named, such as most elements' outer s, or in no orbital, as between the atoms. Most metals' empty p shells aren't projected on, so their neighbours' counts and shares take in part of that weight.", "The empty d shells of Sr and Ca are projected on for the shares, and not for the counts.", "The d shells of Sr and Ca are wide enough to take in part of the neighbours' states, so their weight at the Fermi level can be too high."], "values": {"filled_shells": {"Rh 4d": {"electrons_per_atom": 8.9, "centre_eV": -1.7, "lower_mark_eV": -2.8, "upper_mark_eV": -0.6}, "Zn 3d": {"electrons_per_atom": 10.0, "centre_eV": -6.92, "lower_mark_eV": -7.0, "upper_mark_eV": -6.9}}, "states_at_the_fermi_level_per_eV_per_atom": 0.39, "mean_states_per_eV_per_atom_in_ranges_from_the_fermi_level": {"−1.5 to 0 eV": 1.19, "−0.3 to 0 eV": 0.63, "0 to 0.3 eV": 0.4, "0 to 1.5 eV": 0.42}, "shares_at_the_fermi_level_percent": {"Rh 4d": 46, "Sr 4d": 13, "Ca 3d": 9, "Zn 3d": 1, "the rest": 31}, "states_at_the_fermi_level_per_eV_per_atom_of_its_element": {"Sr 4d": 0.25, "Ca 3d": 0.18, "Rh 4d": 0.45, "Zn 3d": 0.015}}, "structure": {"cell": {"a": 4.12, "b": 5.752, "c": 8.957}, "sites": [["Sr", "2a", 0, 0, 0], ["Ca", "2a", 0, 0, 0.4027], ["Rh", "4d", 0, 0.2611, 0.7039], ["Zn", "2b", 0, 0.5, 0.1989]], "relaxed_in": "r²SCAN", "starting_structure": "a calculated one from the Open Quantum Materials Database"}, "ground_state": {"method": "r²SCAN", "program": "our DFT code", "energy_above_hull_meV_per_atom": 30, "magnetic_order": "none"}, "notes_on_the_results": {"notes": ["Within 1.5 eV of the Fermi level the density of states, per eV and atom and averaged over about 0.1 eV, is highest (2.79) at −1.35 eV. It stays above half of that from −2.53 to −1.18 eV, which reaches beyond those 1.5 eV. Within 1.5 eV of the Fermi level it is lowest (0.37) at +1.25 eV."]}, "run_times": {"this_property": ["Our DFT code, r²SCAN single point with density of states, 2 runs (5 atoms, 11×11×11 k-mesh, 20×20×20 k-mesh for the density of states): 53 to 54 s each on 16 vCPUs (AMD EPYC).", "Of these, the runs added for the analysis of the shells (methods run: r²SCAN) used 14 vCPU-minutes.", "Of these, the runs added for the analysis of the Fermi level (methods run: r²SCAN) used 14 vCPU-minutes.", "A calculation may also rest on runs that weren't added for it."]}}